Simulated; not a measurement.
{"formula": "Rb3La3PuO8", "space_group": "R-3m", "property": "orbital make-up of the electronic states", "method": {"name": "r²SCAN+U (U = 1 eV on Pu), with Löwdin's projections of the states", "program": "dft", "known_error": "We haven't tested it with a U on an f shell, and without a U another choice of orbitals often changes a share by 10 to 60% of itself, and typically moves a centre by 0.1 eV, or by 0.3 for an early metal's d and 0.7 for a metal's p."}, "notes": ["The DFT code projects the states on free atoms' orbitals, made orthogonal by Löwdin's method, and our own script averages over energy, so counts and shares are approximate.", "A shell's centre is the mean energy of the middle 80% of its filled states, over all its element's atoms, and its marks are the means around their 10% and 90% points. Its count includes its share of the bonds, so a formally empty shell has one too.", "What a shell has below the lowest energy that is counted, as in the 2s bands of N, O and F, is left out, so its count can be short.", "Energies are from the valence-band top, and states are counted down to −12 eV, or −17 for Rb 4p. A shell may have gaps between its marks, so its centre is a mean and needn't be a level. Weight in a distant band can pull a mark far out, and the centre too.", "The U lowers the filled states of the shell that it acts on and raises the empty ones, so these figures depend on its size.", "In reality the 5f states of Pu are much changed by spin–orbit coupling and by correlation, which are left out, so their figures are only a rough guide.", "The shares of the highest filled and the lowest empty state are means over any states that are degenerate with them. Those within 0.3 eV can differ, since a flatter band nearby can outweigh that state.", "The rest of the states lies in shells that aren't named, such as most elements' outer s, or in no orbital, as between the atoms. Most metals' empty p shells aren't projected on, so their neighbours' counts and shares take in part of that weight.", "The d shells of La and Pu are wide enough to take in part of the neighbours' states, so their weight in the filled states can be too high.", "The f shell of La is empty in the free atom, so its count is mixed in from other states, and its weight in the filled states depends much on the projection.", "These states are calculated without spin–orbit coupling, which would split Rb 4p.", "The remaining notes are on the crystal's structure and ground state.", "r²SCAN+U can choose the wrong magnetic order, or give one to a crystal that really has none."], "caution": "The crystal's structure or ground state is in some doubt; see the notes after the results.", "values": {"filled_shells": {"Rb 4p": {"electrons_per_atom": 5.9, "centre_eV": -11.04, "lower_mark_eV": -11.4, "upper_mark_eV": -10.8}, "La 5d": {"electrons_per_atom": 1.2, "centre_eV": -2.65, "lower_mark_eV": -3.3, "upper_mark_eV": -1.7}, "La 4f": {"electrons_per_atom": 0.2, "centre_eV": -1.79, "lower_mark_eV": -2.8, "upper_mark_eV": -1.2}, "Pu 6d": {"electrons_per_atom": 1.4, "centre_eV": -2.93, "lower_mark_eV": -4.0, "upper_mark_eV": -2.0}, "Pu 5f": {"electrons_per_atom": 4.8, "centre_eV": -1.22, "lower_mark_eV": -2.8, "upper_mark_eV": -0.2}, "O 2p": {"electrons_per_atom": 4.9, "centre_eV": -2.21, "lower_mark_eV": -3.2, "upper_mark_eV": -1.4}}, "shares_within_0.3_eV_of_the_valence_band_top_percent": {"Pu 5f": 53, "O 2p": 39, "La 5d": 2, "La 4f": 1, "the rest": 4}, "shares_within_0.3_eV_of_the_conduction_band_bottom_percent": {"Pu 5f": 86, "O 2p": 7, "La 5d": 3, "La 4f": 1, "the rest": 2}, "shares_of_the_highest_filled_state_percent": {"Pu 5f": 47, "O 2p": 47, "La 4f": 2, "the rest": 4}, "shares_of_the_lowest_empty_state_percent": {"Pu 5f": 86, "La 5d": 6, "O 2p": 4, "La 4f": 1, "the rest": 4}, "other_spins_edge_below_the_valence_band_top_eV": 1.22, "other_spins_edge_above_the_conduction_band_bottom_eV": 1.05, "top_and_bottom_have_opposite_spins": false}, "structure": {"cell": {"a": 7.377, "c": 19.714}, "sites": [["Rb", "9d", 0.5, 0, 0.5], ["La", "9e", 0.5, 0, 0], ["Pu", "3a", 0, 0, 0], ["O", "6c", 0, 0, 0.2735], ["O", "18h", 0.1551, 0.8449, 0.0556]], "relaxed_in": "r²SCAN+U (U = 1 eV on Pu)", "starting_structure": "a calculated one from the Alexandria database"}, "ground_state": {"method": "r²SCAN+U", "program": "dft", "energy_above_hull_meV_per_atom": 28, "magnetic_order": "ferromagnetic", "kind_of_order_is_decided_in_this_method": false}, "notes_on_the_results": {"notes": ["The highest energy at which Rb 4p holds most of the states is −10.73 eV, and the next band begins 7.00 eV above that.", "The remaining notes are on the crystal's structure and ground state.", "The ground state's moments on plutonium are the spins alone, without the orbital moments that spin–orbit coupling brings. The real moments on plutonium, and their order, may be quite different, or they may vanish.", "The magnetic order is undecided, since the lowest states are too close to rank with confidence. The spins lie 7.4 Å or more apart and hardly couple, so they would be paramagnetic at all but the lowest temperatures.", "The electrons with a U may settle in several states, and this is the lowest that a search found in this cell."]}, "run_times": {"this_property": ["r²SCAN+U single point with density of states (15 atoms, 4×4×4 k-mesh, 9×9×9 k-mesh for the density of states, spin-polarised): 88 s on 16 vCPUs (Intel Xeon)."]}}